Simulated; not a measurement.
{"formula": "Sr3AsP2", "space_group": "P-62m", "property": "band gap under pressure", "method": {"name": "r²SCAN+rVV10, from cells of slightly less and more volume with the shape and atoms relaxed, at 0 K", "program": "dft", "known_error": "In our tests of r²SCAN on nine mostly stiff crystals without moments, the gap's dE/d ln V was on average 1.0 eV from the measured one and its dE/dP 7 meV per GPa, though a soft crystal's error per GPa can be many times that."}, "caution": "Some of these results are doubtful; see the notes after them.", "structure": {"cell": {"a": 8.135, "c": 6.073}, "sites": [["Sr", "3f", 0.3138, 0, 0], ["Sr", "3g", 0.6379, 0, 0.5], ["As", "2e", 0, 0, 0.2967], ["P", "4h", "1/3", "2/3", 0.1918]], "relaxed_in": "r²SCAN+rVV10", "starting_structure": "a calculated one from the Open Quantum Materials Database"}, "values": {"gap_slope_with_pressure_meV_per_GPa": 12.5, "gap_slope_with_log_volume_eV": -0.59, "least_direct_gap_slope_with_log_volume_eV": -1.1, "hydrostatic_bulk_modulus_GPa": 47.5}, "ground_state": {"method": "r²SCAN+rVV10", "program": "dft", "energy_above_hull_meV_per_atom": 10, "band_gap_eV": 0.68, "magnetic_order": "none"}, "notes_on_the_results": {"notes": ["With 2% less and more volume (steps of 0.02 in ln V), and the shape and atoms relaxed, the pressure changes by +0.99 and −0.91 GPa, which is a bulk modulus of 47.5 GPa. Each 1% of volume changes a by 0.32% and c by 0.36%.", "The r²SCAN+rVV10 gap changes by +11 meV when squeezed and by −13 meV when stretched, so dE/d ln V is −0.59 eV and dE/dP is 12.5 meV per GPa.", "The least direct gap changes by +20 meV when squeezed and by −23 meV when stretched, so its dE/d ln V is −1.10 eV and its dE/dP is 23.1 meV per GPa.", "A slope of under 1 eV in the volume is within the method's error, so even its sign is unsure.", "The remaining notes are on the crystal's structure and ground state.", "At its size, the gap in r²SCAN+rVV10 is typically 20 to 40% too narrow, by our tests, and can be under half the real one."]}, "run_times": {"this_property": ["r²SCAN+rVV10 relaxation in a fixed cell, 5 runs (12 atoms, 150 k-points): from 20 s (1 step) to 68 s (3 steps) on 16 vCPUs, summing to 4.0 min.", "r²SCAN+rVV10 single point with band energies (12 atoms, 80 k-points, bands at 28 k-points): 39 s on 4 vCPUs (Intel Xeon).", "r²SCAN+rVV10 single point with band energies, 2 runs (12 atoms, 80 k-points, bands at 28 k-points): 15 to 26 s each on 16 vCPUs (Intel Xeon).", "Together these used 78 vCPU-minutes."]}}